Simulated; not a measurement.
{"formula": "AuV2O6", "space_group": "P-1", "property": "altermagnetism and spin splitting", "method": {"name": "r²SCAN+U (U = 1 eV on V)", "program": "dft", "known_error": "Its classing of a given order agreed with a second analysis for all 137 antiferromagnets in our tests, so it is as sure as the calculated order and structure."}, "notes": ["These values belong to the calculated collinear order, which may well not be the real one, and another order would have others.", "The values leave out spin–orbit coupling.", "The remaining notes are on the crystal's structure and ground state.", "r²SCAN+U can choose the wrong magnetic order, or give one to a crystal that really has none."], "caution": "The crystal's structure or ground state is in some doubt; see the notes after the results.", "structure": {"cell": {"a": 3.641, "b": 5.15, "c": 6.761, "alpha": 79.6, "beta": 87.22, "gamma": 79.11}, "sites": [["Au", "1a", 0, 0, 0], ["V", "2i", 0.2207, 0.5481, 0.6759], ["O", "2i", 0.1342, 0.8537, 0.7367], ["O", "2i", 0.2632, 0.3219, 0.8875], ["O", "2i", 0.2635, 0.4851, 0.3954]], "relaxed_in": "r²SCAN+U (U = 1 eV on V)", "starting_structure": "a guess, made by putting other elements into another crystal's structure, and relaxing or resizing it with learned potentials"}, "values": {"is_altermagnet": false, "largest_spin_moment_within_a_sphere_μB": 0.37}, "ground_state": {"method": "r²SCAN+U", "program": "dft", "energy_above_hull_meV_per_atom": 51, "magnetic_order": "antiferromagnetic"}, "notes_on_the_results": {"notes": ["In the calculated order, spins are parallel out to 3.64 Å, and opposed in all of the Au–Au pairs at 5.15 Å and in all at 5.72 Å. The real crystal's pattern can be another.", "It isn't an altermagnet, since a translation takes one spin's atoms to the other's, which makes the two spins' bands the same at every k-point. None of the orders that were searched is one.", "The remaining notes are on the crystal's structure and ground state.", "The crystal has moments on Au, which has no U, and in our tests on such compounds the gap in r²SCAN+U was typically a third of HSE06's."]}}